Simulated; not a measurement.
{"formula": "SrAu5Ge2", "space_group": "Immm", "property": "plasma frequency and Fermi velocity", "method": {"name": "r²SCAN", "program": "The DFT code and BoltzTraP2 26.3.1", "known_error": "In our tests on 28 metals, its plasma frequencies missed the measured ones by 13% in the median and were mostly too high, most of all in the magnets Fe and FeSn, at 1.7 and 2.6 times the measured."}, "notes": ["BoltzTraP2 interpolated the bands from 537 irreducible k-points. The sums over the Fermi surface are at 300 K, without spin–orbit coupling. The plasma frequency is Drude's, unscreened. All electrons are taken to have one mean free path λ, which isn't calculated. Correlations that make electrons heavier are left out."], "structure": {"cell": {"a": 4.449, "b": 7.242, "c": 10.236}, "sites": [["Sr", "2a", 0, 0, 0], ["Au", "2d", 0.5, 0, 0.5], ["Au", "8l", 0, 0.1957, 0.3601], ["Ge", "4j", 0.5, 0, 0.2524]], "relaxed_in": "r²SCAN", "starting_structure": "a calculated one from the Alexandria database"}, "values": {"plasma_frequency_eV": 4.6, "rms_fermi_velocity_1e5_m_per_s": 7.66, "resistivity_times_mean_free_path_1e-16_ohm_m2": 18.6, "lowest_plasma_frequency_eV": 4.37, "highest_plasma_frequency_eV": 4.87, "resistivity_times_mean_free_path_along_best_axis_1e-16_ohm_m2": 17.5, "resistivity_times_mean_free_path_along_worst_axis_1e-16_ohm_m2": 20.0}, "ground_state": {"method": "r²SCAN", "program": "dft", "energy_above_hull_meV_per_atom": 46, "magnetic_order": "none"}, "notes_on_the_results": {"notes": ["The plasma frequency is 4.87 eV along b, 4.56 along a and 4.37 along c, with a root mean square of 4.60. On their own k-mesh, these sums have 0.29 states per eV and atom at the Fermi level.", "The resistivity times λ is 17.5 × 10⁻¹⁶ Ω m² along b, 18.5 along a and 20.0 along c, with a harmonic mean of 18.6."]}, "run_times": {"this_property": ["r²SCAN single point with band energies (8 atoms, 288 k-points, bands at 98 k-points): 18 s on 4 vCPUs (AMD EPYC).", "r²SCAN single point with band energies, 4 runs (8 atoms, 288 k-points): from 14 s (bands at 200 k-points) to 24 s (bands at 537 k-points) on 16 vCPUs (AMD EPYC), summing to 71 s.", "BoltzTraP2, band interpolation and Boltzmann transport, 3 runs (8 atoms, 5 bands): from 7 s (98 irreducible k-points) to 13 s (537 irreducible k-points) on 4 vCPUs (Intel Xeon), summing to 28 s.", "Together these used 22 vCPU-minutes."]}}